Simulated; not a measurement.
{"formula": "Ag8Zn", "space_group": "I4/mmm", "property": "relaxed structure and formation energy", "method": {"name": "r²SCAN", "program": "dft", "known_error": "On alloys and other crystals with few anions or none in our tests, it missed measured formation enthalpies by 0.05 eV per atom and volumes by 1.5% on average. Its competing phases and elements may have used any of our builds. Put on one zero, their energies agreed within 0.13 meV per atom in nine of ten, but about one magnetic run in fifty ended in another state."}, "notes": ["A learned potential took the relaxation's first steps, and DFT finished it. No distortion of lower symmetry was looked for, except any that an order of spins or orbitals brings, so the crystal may be unstable against one.", "The hull is built from a list of measured and predicted phases of these elements, in the same method. Most of those were relaxed by a learned potential and then loosely by DFT, which in a few left the potential's cell as it was.", "In our tests the cohesive energies of 22 transition metals missed by 0.4 eV per atom on average, and a compound carries its elements' errors in proportion.", "The states at the Fermi level are averaged over about 0.1 eV.", "A label such as Ag1 counts that element's sites, in the structure's order.", "The formation energy is relative to fcc Ag and hcp Zn.", "Our list of phases has no other structure of this formula, so none was compared."], "values": {"formation_energy_eV_per_atom": -0.004, "energy_above_hull_meV_per_atom": 8, "cohesive_energy_eV_per_atom": 2.72, "band_gap_eV": 0.0, "states_at_fermi_level_per_eV_per_atom": 0.27, "unenhanced_sommerfeld_coefficient_mJ_per_K2_per_mol_of_atoms": 0.65, "density_g_per_cm3": 10.13, "volume_Å3_per_atom": 16.91, "magnetic_order": "none", "dimensions_of_bonding": 3, "is_polar": false, "nearest_neighbours_Å": {"Ag–Ag": 2.83, "Ag–Zn": 2.86}, "neighbours": {"Ag1": "10 Ag at 2.83 to 2.93 Å and 2 Zn at 2.86 Å [cuboctahedron]", "Ag2": "1 Zn at 2.86 Å and 11 Ag (4 at 2.87, 6 at 2.90 and 1 at 2.92 Å) [cuboctahedron]", "Zn": "12 Ag at 2.86 Å [cuboctahedron]"}, "lowest_mixture_of_other_formulas": [{"formula": "Ag", "share_of_atoms": 0.667}, {"formula": "Ag2Zn", "space_group": "P-62m", "share_of_atoms": 0.333, "formation_energy_eV_per_atom": -0.038, "structure_is_from": "Alexandria"}], "energy_above_that_mixture_meV_per_atom": 8}, "structure": {"cell": {"a": 8.642, "c": 4.075}, "sites": [["Ag", "8h", 0.336, 0.336, 0], ["Ag", "8i", 0.3309, 0, 0], ["Zn", "2a", 0, 0, 0]], "relaxed_in": "r²SCAN", "before_relaxation": {"source": "a calculated one from the Alexandria database", "space_group": "I4/mmm", "cell": {"a": 8.779, "c": 4.096}, "sites": [["Ag", "8h", 0.3359, 0.3359, 0], ["Ag", "8i", 0.3314, 0, 0], ["Zn", "2a", 0, 0, 0]]}}, "notes_on_the_results": {"notes": ["The relaxed crystal is itself among the listed phases, one from Alexandria.", "No lower state came from starting with parallel spins."]}, "run_times": {"relaxation_and_ground_state": ["The learned potential PET-MAD, first guess at the structure, which DFT may not use (9 atoms): 12 s on 4 vCPUs (AMD EPYC).", "r²SCAN single point, 5 runs (9 atoms): from 8 s (192 k-points, light settings) to 21 s (648 k-points) on 4 vCPUs (AMD EPYC), summing to 64 s.", "r²SCAN relaxation, 2 runs (9 atoms, 6 steps): 9 s (320 k-points) and 12 s (648 k-points) on 16 vCPUs (AMD EPYC).", "r²SCAN single point with band energies (9 atoms, 320 k-points, bands at 150 k-points): 11 s on 16 vCPUs (AMD EPYC).", "Together these used 14 vCPU-minutes."]}}